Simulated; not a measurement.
{"formula": "C6H11BrO2", "space_group": "P2_1/c", "property": "orbital make-up of the electronic states", "method": {"name": "r²SCAN+rVV10, with Löwdin's projections of the states", "program": "our DFT code", "known_error": "In our tests on 61 crystals, our DFT code and VASP agreed within 0.05 eV on a centre and 1 point on a share nine times in ten, but another choice of orbitals often changes a share by 10 to 60% of itself, and typically moves a centre by 0.1 eV, or by 0.3 for an early metal's d and 0.7 for a metal's p."}, "notes": ["Our DFT code projects the states on free atoms' orbitals, made orthogonal by Löwdin's method, and our own script averages over energy, so counts and shares are approximate.", "A shell's centre is the mean energy of the middle 80% of its filled states, over all its element's atoms, and its marks are the means around their 10% and 90% points. Its count includes its share of the bonds, so a formally empty shell has one too.", "What a shell has below the lowest energy that is counted, as in the 2s bands of N, O and F, is left out, so its count can be short.", "Energies are from the valence-band top, and states are counted down to −12 eV. A shell may have gaps between its marks, so its centre is a mean and needn't be a level. Weight in a distant band can pull a mark far out, and the centre too.", "The shares of the highest filled and the lowest empty state are means over any states that are degenerate with them. Those within 0.3 eV can differ, since a flatter band nearby can outweigh that state.", "The rest of the states lies in shells that aren't named, such as most elements' outer s, or in no orbital, as between the atoms.", "These states are calculated without spin–orbit coupling, which would split Br 4p.", "The remaining notes are on the crystal's structure and ground state.", "In a crystal of molecules, the gap in r²SCAN+rVV10 was typically 35 to 45% narrower than by G₀W₀ in our tests."], "values": {"filled_shells": {"C 2p": {"electrons_per_atom": 2.9, "centre_eV": -3.89, "lower_mark_eV": -7.7, "upper_mark_eV": -1.4}, "H 1s": {"electrons_per_atom": 0.7, "centre_eV": -4.3, "lower_mark_eV": -9.2, "upper_mark_eV": -1.4}, "O 2p": {"electrons_per_atom": 4.7, "centre_eV": -3.4, "lower_mark_eV": -7.9, "upper_mark_eV": -0.5}, "Br 4p": {"electrons_per_atom": 5.1, "centre_eV": -0.92, "lower_mark_eV": -3.9, "upper_mark_eV": -0.1}}, "shares_within_0.3_eV_of_the_valence_band_top_percent": {"Br 4p": 67, "O 2p": 16, "C 2p": 12, "H 1s": 4, "the rest": 1}, "shares_within_0.3_eV_of_the_conduction_band_bottom_percent": {"C 2p": 45, "O 2p": 17, "Br 4p": 13, "H 1s": 9, "the rest": 16}, "shares_of_the_highest_filled_state_percent": {"Br 4p": 76, "C 2p": 14, "O 2p": 6, "H 1s": 3, "the rest": 1}, "shares_of_the_lowest_empty_state_percent": {"C 2p": 50, "O 2p": 28, "H 1s": 13, "the rest": 9}}, "structure": {"cell": {"a": 10.207, "b": 5.185, "c": 14.928, "beta": 112.65}, "sites": [["C", "4e", 0.0913, 0.099, 0.1332], ["C", "4e", 0.1628, 0.177, 0.2377], ["C", "4e", 0.2153, 0.5516, 0.8059], ["C", "4e", 0.2641, 0.0203, 0.4127], ["C", "4e", 0.3155, 0.72, 0.9758], ["C", "4e", 0.3649, 0.6577, 0.0822], ["H", "4e", 0.0153, 0.2251, 0.0029], ["H", "4e", 0.0857, 0.2094, 0.7559], ["H", "4e", 0.131, 0.6958, 0.7884], ["H", "4e", 0.1766, 0.1103, 0.4264], ["H", "4e", 0.2488, 0.189, 0.7441], ["H", "4e", 0.2296, 0.6377, 0.4562], ["H", "4e", 0.3018, 0.6461, 0.7923], ["H", "4e", 0.2795, 0.5932, 0.1035], ["H", "4e", 0.3496, 0.1637, 0.4319], ["H", "4e", 0.4019, 0.6904, 0.4606], ["H", "4e", 0.452, 0.5202, 0.1067], ["O", "4e", 0.0587, 0.6258, 0.6081], ["O", "4e", 0.0638, 0.2082, 0.5713], ["Br", "4e", 0.4413, 0.5293, 0.6605]], "relaxed_in": "r²SCAN+rVV10", "starting_structure": "a measured one from the Crystallography Open Database"}, "ground_state": {"method": "r²SCAN+rVV10", "program": "our DFT code", "energy_above_hull_meV_per_atom": 99, "magnetic_order": "none"}, "notes_on_the_results": {"notes": ["The remaining notes are on the crystal's structure and ground state.", "Its volume ends 7% smaller than in the measured structure from which it began. The calculation leaves out thermal and zero-point expansion."]}, "run_times": {"this_property": ["Our DFT code, r²SCAN+rVV10 single point with density of states (80 atoms, 45 k-points, 264-point k-mesh for the density of states): 2.5 min on 16 vCPUs (Intel Xeon)."]}}